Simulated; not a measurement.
{"formula": "Rh3Zn2Si", "space_group": "Cmmm", "property": "relaxed structure and formation energy", "method": {"name": "r²SCAN", "program": "dft", "known_error": "On alloys and other crystals with few anions or none in our tests, it missed measured formation enthalpies by 0.05 eV per atom and volumes by 1.5% on average. Its competing phases and elements may have used any of our builds. Put on one zero, their energies agreed within 0.13 meV per atom in nine of ten, but about one magnetic run in fifty ended in another state."}, "notes": ["A learned potential took the relaxation's first steps, and DFT finished it. No distortion of lower symmetry was looked for, except any that an order of spins or orbitals brings, so the crystal may be unstable against one.", "The hull is built from a list of measured and predicted phases of these elements, in the same method. Most of those were relaxed by a learned potential and then loosely by DFT, which in a few left the potential's cell as it was.", "In our tests the cohesive energies of 22 transition metals missed by 0.4 eV per atom on average, and a compound carries its elements' errors in proportion.", "The states at the Fermi level are averaged over about 0.1 eV.", "A label such as Rh1 counts that element's sites, in the structure's order.", "The formation energy is relative to fcc Rh, hcp Zn and diamond Si.", "Our list of phases has no other structure of this formula, so none was compared."], "values": {"formation_energy_eV_per_atom": -0.696, "energy_above_hull_meV_per_atom": 0, "cohesive_energy_eV_per_atom": 4.68, "band_gap_eV": 0.0, "states_at_fermi_level_per_eV_per_atom": 0.22, "unenhanced_sommerfeld_coefficient_mJ_per_K2_per_mol_of_atoms": 0.53, "density_g_per_cm3": 9.98, "volume_Å3_per_atom": 12.96, "magnetic_order": "none", "dimensions_of_bonding": 3, "is_polar": false, "nearest_neighbours_Å": {"Rh–Si": 2.48, "Rh–Zn": 2.53}, "neighbours": {"Rh1": "2 Si at 2.48 Å, 6 Zn (2 at 2.53, 2 at 2.59 and 2 at 2.60 Å) and 6 Rh (1 at 2.88, 4 at 2.99 and 1 at 3.10 Å)", "Rh2": "3 Si at 2.51 Å, 5 Zn at 2.56 to 2.67 Å and 5 Rh (1 at 2.79, 2 at 2.86 and 2 at 2.99 Å)", "Zn1": "8 Rh (4 at 2.60 and 4 at 2.67 Å) and 6 Zn (4 at 2.94 and 2 at 2.99 Å)", "Zn2": "8 Rh (4 at 2.53 and 4 at 2.56 Å), 4 Si at 2.90 Å and 2 Zn at 2.99 Å", "Zn3": "8 Rh (2 at 2.58, 2 at 2.59 and 4 at 2.62 Å), 4 Zn (2 at 2.94 and 2 at 2.95 Å) and 2 Si at 2.99 Å", "Si": "8 Rh (2 at 2.48 and 6 at 2.51 Å) and 4 Zn (2 at 2.90 and 2 at 2.99 Å)"}, "shortest_distances_of_other_pairs_Å": {"Si–Si": 3.04}, "lowest_mixture_of_other_formulas": [{"formula": "Rh4Zn3Si", "space_group": "R-3m", "share_of_atoms": 0.889, "formation_energy_eV_per_atom": -0.657, "structure_is_by_analogy": true}, {"formula": "RhSi", "space_group": "Pnma", "share_of_atoms": 0.111, "formation_energy_eV_per_atom": -0.846, "structure_is_from": "the Materials Project"}], "energy_above_that_mixture_meV_per_atom": -17}, "structure": {"cell": {"a": 4.163, "b": 12.488, "c": 5.984}, "sites": [["Rh", "4k", 0, 0, 0.259], ["Rh", "8n", 0, 0.3284, 0.2668], ["Zn", "2b", 0.5, 0, 0], ["Zn", "2c", 0.5, 0, 0.5], ["Zn", "4i", 0, 0.1662, 0], ["Si", "4j", 0, 0.1614, 0.5]], "relaxed_in": "r²SCAN", "before_relaxation": {"source": "a calculated one from the Alexandria database", "space_group": "Cmmm", "cell": {"a": 4.207, "b": 12.622, "c": 6.06}, "sites": [["Rh", "4k", 0, 0, 0.2596], ["Rh", "8n", 0, 0.328, 0.2676], ["Zn", "2b", 0.5, 0, 0], ["Zn", "2c", 0.5, 0, 0.5], ["Zn", "4i", 0, 0.1659, 0], ["Si", "4j", 0, 0.1611, 0.5]]}}, "notes_on_the_results": {"notes": ["The relaxed crystal is itself among the listed phases, one from Alexandria.", "No lower state came from starting with parallel spins."]}, "run_times": {"relaxation_and_ground_state": ["The learned potential PET-MAD, first guess at the structure, which DFT may not use (12 atoms): 12 s on 4 vCPUs (Intel Xeon).", "r²SCAN single point, 5 runs (12 atoms): from 11 s (192 k-points, light settings) to 24 s (560 k-points) on 4 vCPUs (AMD EPYC), summing to 87 s.", "r²SCAN relaxation, 2 runs (12 atoms): 10 s (240 k-points, 5 steps) and 16 s (560 k-points, 4 steps) on 16 vCPUs (AMD EPYC).", "r²SCAN single point with band energies (12 atoms, 320 k-points, bands at 244 k-points): 15 s on 16 vCPUs (AMD EPYC).", "Together these used 18 vCPU-minutes."]}}